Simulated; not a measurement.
{"formula": "BaMo3(BO3)4", "space_group": "C2", "property": "magnetic ground state among collinear orders", "method": {"name": "r²SCAN+U (U = 2.7 eV on Mo)", "program": "dft", "known_error": "On oxides and halides with a U in our tests, it told rightly whether a magnet has a net moment or is an antiferromagnet in 158 of 184, missed measured ordered moments by 0.3 μB on average, and gave an order to 10 of 11 that really have none. Its competing phases and elements may have used one too. Put on one zero, their energies agreed within 0.13 meV per atom in nine of ten, but about one magnetic run in fifty ended in another state."}, "notes": ["The moments are spins alone, and a site's is that within a sphere whose radius is about 0.4 of its atom's shortest bond. That holds only a third to three quarters of a 4d or 5d ion's spin.", "A label such as Mo1 counts that element's sites, in the structure's order.", "The gap in r²SCAN+U may be too narrow, but a U on Mo or W can also open a gap in a crystal that is really a metal.", "With a U, an order of the d orbitals can distort a crystal far more than it really does."], "caution": "Some of these results are doubtful; see the notes after them.", "values": {"magnetic_order": "antiferromagnetic", "kind_of_order_is_decided_in_this_method": true, "net_moment_μB_per_formula_unit": 0.0, "site_moments_μB": {"Mo1": [1.12, -1.12], "Mo2": [1.68, -1.68]}, "list_of_orders_from_another_structure_or_filling": [{"order": "parallel spins", "energy_meV_per_magnetic_atom": 0}, {"order": "spins opposed in half of the Mo–Mo pairs at 3.34 Å and half at 4.67 Å", "energy_meV_per_magnetic_atom": 14.8}, {"order": "spins opposed in none of the Mo–Mo pairs at 3.34 Å and 2/3 at 4.67 Å", "energy_meV_per_magnetic_atom": 14.9}, {"order": "spins opposed in 1/3 of the Mo–Mo pairs at 3.34 Å and 1/3 at 4.67 Å", "energy_meV_per_magnetic_atom": 21}, {"order": "the ground state's order (spins opposed in all of the Mo–Mo pairs at 3.34 Å and 1/3 at 4.67 Å)", "energy_meV_per_magnetic_atom": 46}]}, "structure": {"cell": {"a": 7.881, "b": 9.833, "c": 6.368, "beta": 111.31}, "sites": [["Ba", "2a", 0, 0, 0], ["Mo", "2a", 0, 0.4409, 0], ["Mo", "4c", 0.2229, 0.7763, 0.5573], ["B", "2b", 0, 0.0587, 0.5], ["B", "2b", 0, 0.4984, 0.5], ["B", "4c", 0.2203, 0.7189, 0.0646], ["O", "2b", 0, 0.6378, 0.5], ["O", "2b", 0, 0.9166, 0.5], ["O", "4c", 0.0631, 0.4276, 0.354], ["O", "4c", 0.0894, 0.1226, 0.3826], ["O", "4c", 0.1797, 0.7887, 0.2196], ["O", "4c", 0.182, 0.5832, 0.0175], ["O", "4c", 0.1992, 0.2897, 0.07]], "relaxed_in": "r²SCAN+U (U = 2.7 eV on Mo)", "starting_structure": "a calculated one from the Alexandria database"}, "ground_state": {"method": "r²SCAN+U", "program": "dft", "energy_above_hull_meV_per_atom": 66}, "notes_on_the_results": {"notes": ["By their coarse meshes of k-points, the list's energies can be several meV off.", "The runs in the list of orders had another structure, spin state or filling of the orbitals than the ground state, so their energies don't measure the coupling of its spins.", "The crystal's relaxation began in space group R32 with 20 atoms in the primitive cell, and didn't keep that symmetry.", "Spins are opposed in all of the Mo1–Mo2 pairs at 3.30 Å and in all of the Mo2–Mo2 pairs at 3.32 Å.", "This is the lowest state found from ten collinear starts. The list's distances and energies, per Mo, are from rougher runs with fewer k-points, on the structure to which parallel spins first relaxed. With the two compared states relaxed and with the full k-points, this state lies 9.8 meV per Mo below parallel spins. The list leaves out further states, from +27 up. In the list, the states at 0, +14.9 and +21 are metals.", "This order ends lower than in the list, after a relaxation that shifts atoms by up to 0.11 Å.", "Parallel spins gain 44 meV per Mo by a distortion that changes the crystal's symmetry, to which an opposed order led, and the comparison allows for that.", "The electrons with a U may settle in several states, and this is the lowest that a search found in this cell. The orbitals with a U have less symmetry than the starting structure, and the atoms were free to follow.", "A U works against bonds between atoms of Mo or W, and favours moments in their place. In our tests the U stretched the Mo–Mo pairs of four halides 0.6 to 0.7 Å beyond their measured lengths, which r²SCAN alone missed by 0.2 to 0.3. It stretched two other crystals' by 0.2, and left several as they were. In this crystal, atoms of Mo or W have moments, and their polyhedra share edges or faces. Not all such neighbours really bond. But if these do, their moments, their couplings and the gap may be false, and a form with shorter bonds may be more stable. An oxide may also seem much more stable than it is: of 36 with such moments, the U lowered the energy above the hull in 28, and by over 100 meV per atom in 11."]}}